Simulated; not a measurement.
{"formula": "MgZn3S4", "space_group": "I-42m", "property": "point defect", "of": {"defect": "Gd on Zn's site", "site": ["Zn", "4d", 0, 0.5, 0.25]}, "method": {"name": "HSE06 supercell at one k-point, with the atoms held where r²SCAN left them after a search in PBEsol, and corrected for its size, with the 4f electrons of Gd held in the core, as many as Gd³⁺ has", "program": "VASP 6.6.1, with our DFT code for the band gap and the permittivities, and pydefect 0.10.1 for the correction", "known_error": "This sort of defect wasn't checked systematically, but donors' levels deeper than 0.1 eV were 0.3 eV from measured ones on average, and anion vacancies' 0.5 eV; any level at which the 4f shell of Gd gains or loses an electron is missing, and so is any charge that needs one."}, "notes": ["The 4f electrons of Gd are held in the core, so any band edge, level or trapping that they would bring is left out.", "This Gd has its usual valence at a charge of +1, so at −1 the last electrons may be trapped on the host's atoms beside it. Only the nearest neighbours are listed, so longer bonds may be left out.", "The remaining notes are on the crystal's structure and ground state.", "The gap in r²SCAN is typically 20 to 30% too narrow, by our tests."], "caution": "Some of these results are doubtful; see the notes after them.", "structure": {"cell": {"a": 5.459, "c": 10.907}, "sites": [["Mg", "2a", 0, 0, 0], ["Zn", "2b", 0, 0, 0.5], ["Zn", "4d", 0, 0.5, 0.25], ["S", "8i", 0.2423, 0.2423, 0.3718]], "relaxed_in": "r²SCAN", "starting_structure": "a calculated one from the Alexandria database"}, "values": {"host_band_gap_eV": 3.62, "stable_charges": [1, -1], "further_charges_may_be_stable": true, "transition_levels": [{"charges": "+1/-1", "above_valence_band_eV": 3.53, "below_conduction_band_eV": 0.08}]}, "ground_state": {"method": "r²SCAN", "program": "our DFT code", "energy_above_hull_meV_per_atom": 17, "magnetic_order": "none"}, "notes_on_the_results": {"notes": ["Charges from +1 to −3 were calculated, in a supercell of 48 atoms whose images lie 10.2 Å apart. There, at one mean-value k-point, away from Γ, VASP relaxed 19 defect structures with PBEsol, and then, with r²SCAN, the best at each charge that the defect held. A relaxation stops, often at its first step in the second functional, once it is predicted to gain under 4 meV more in the first or 8 meV in the second, and that gain is counted. One that runs out of steps may have up to 50 meV left. The size correction (after Kumagai and Oba) uses a static permittivity of 7.9 to 8.0 by axis. Of two sites it is on the one that is lowest at a charge of +1, by 0.13 eV in PBEsol. Its other charges were started only there, and on another site its levels may differ.", "VASP then ran HSE06 on four of the defect's structures and on the perfect cell, with the atoms held. Those are the states that were stable in r²SCAN or might become so, and the hybrid hasn't tested any other charge. The valence-band top is the perfect cell's highest level, moved by r²SCAN's step from its k-point to the true top, and the gap of 3.6 eV is HSE06's by our DFT code.", "As the Fermi level rises through the gap, the defect's charge goes from +1 to −1. (+1/−1) lies 3.53 eV above the valence-band top and 0.08 eV below the conduction-band bottom. It takes more than one electron at once, but there the charge 0 lies 0.03 eV higher by a hydrogen-like estimate, so near that a negative U isn't shown.", "Counting from the valence-band top, the study from r²SCAN's energies, in the same gap, has (+1/0) at 3.45 eV; (0/−1) at 3.50 eV. That study's energy at a charge of 0 isn't plain r²SCAN's, whose self-interaction tends to spread a carrier. The trapped electron's energy is taken from its orbital, as calculated in the same structure without that carrier.", "At a charge of +1, it has 4 S at 2.61 Å, where Zn had 4 S at 2.34 Å. At a charge of −1, it has 4 S at 2.61 to 2.70 Å and 2 Zn at 2.97 to 3.14 Å, where Zn had 4 S at 2.34 Å, and one Zn atom has moved 1.0 Å towards the defect's site.", "A charge of 0 came out stable in r²SCAN, and here its energy is only an estimate, so the level that skips it may be false.", "The level (+1/−1) lies so near the conduction-band bottom that the charge −1 may not be stable. HSE06 often makes so wide a gap too narrow, by a few tenths of an eV or, in the widest, by over 2 eV, so levels may lie further from one edge or both than is given, and one just inside the true gap may be missed."]}, "run_times": {"this_property": ["Our DFT code, r²SCAN single point (8 atoms, 75 k-points): 7 s on 4 vCPUs (AMD EPYC).", "Our DFT code, HSE06 single point (8 atoms, 75 k-points): 20 s on 16 vCPUs (AMD EPYC).", "Our DFT code, r²SCAN single point with band energies (8 atoms, 147 k-points, bands at 4 k-points): 10 s on 4 vCPUs (AMD EPYC).", "Our DFT code, r²SCAN DFPT Γ-point phonons, permittivity and Born charges with their ground state (8 atoms, 5×5×5 k-mesh, further k-points of its own for the field's response): 21 s on 16 vCPUs (AMD EPYC).", "pydefect, finite-size charge corrections, 30 runs: 2 to 4 s each on 4 vCPUs, summing to 72 s.", "Its runs, timed or not, include those on the perfect crystal, and the semilocal search for the defect's structures."]}}